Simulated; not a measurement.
{"film": "amorphous In–Ga oxide (In:Ga = 1:5)", "defect": "a doubly ionised oxygen vacancy", "series": "Oxygen vacancies in whole cells of amorphous In–Ga–Zn oxides, from film to film", "method": "Plane-wave PAW DFT in our DFT code, at the one k-point (¼, ¼, ¼) and at the film's own fixed lattice. r²SCAN found the structures, with the middle of a smooth cutoff at 330 eV in the searches and then at 540 eV. HSE06, DD-PBE0 and HISS are single points at those structures, at 510 eV. DD-PBE0 has 1/ε∞ = 0.298 of exact exchange, by the film's calculated ε∞, and HISS is a double range-separated hybrid. An even number of electrons was relaxed without spin, and then tested for a lower magnetic state in r²SCAN, but not in the hybrids. \"HSE06, relaxed\" has each structure converged again in HSE06. The search alone was at the k-point (½, ½, ½). A site is named by the metals about its O in the perfect film. A vacancy's site is the O's place that is left over when all O are matched to those by the least movement. The vacancy was relaxed at every O, and again with each near O halfway into it. Further starts came from a learned potential, which relaxed nine hard shakes at every O, and annealed the 16 lowest sites for 16 ps at up to 900 K. The neutral vacancy was relaxed at every O and about the lowest ionised forms, with metals drawn together, but had no anneal of its own, which may raise the level. A neutral form counts only if it keeps its electrons, though one that gives them to the conduction band may lie lower. A minimum or a hop wasn't kept if its atoms that move over 0.5 Å (16 or more, for a neutral form) form a chain across the cell, and so join their own images. A glass can relax for good when it's disturbed. So at low or limiting minima the defect was undone and the film relaxed, and any gain of over 0.05 eV was added back there, and at each minimum that is nearer to that film than to the first. That test can miss a gain, so a low site may still owe some of its depth to one. It can also find a gain that a form hadn't taken, which puts that form too high. A vacancy's O was put back in its own place and in other holes, 24 of them for the lowest sites. A minimum's chain across the cell was counted from the first film. But once the search had ended, up to two refused minima of charge +2 were tested further, if they lay over 0.05 eV under the lowest and had no chain as counted from a film that had relaxed for good. Each was kept if it stayed that low after more tests for a gain, and also after allowing for its change against plain vacancies in a cell four times as large. A gain that those tests found was also added back at any kept minimum that is nearer to its film than to every earlier one. The table's energies are r²SCAN single points at 540 eV on the search's structures. An O's lowest minimum may also be one that the search for hops came upon, and the low sites were searched hardest. The cell's lowest were relaxed again at 540 eV. A linear fit of ours, of the hybrids' energies to interatomic distances, then picked any further minima of charge +2 that a hybrid might put under the lowest, and up to three of those were converged too. One was passed over if it lay in another relaxed film, or if its own or a neighbour's undoing showed a gain in r²SCAN, or by that fit one of over half its depth in a hybrid. No value is the fit's. A formation energy has the Fermi level at the same method's conduction edge, with the atoms at rest, counts O from ½O₂ and H from ½H₂, and has Kumagai and Oba's correction for a charge's images, as the mean over the cell's converged structures at that charge. The level is the Fermi level at which the lowest forms that were found at the two charges tie, wherever they lie in the cell. It's counted from that edge, so one in the gap is negative. Lengths, charges and harmonic wavenumbers are r²SCAN's. In, Ga and Zn count as bonded to O within 2.65, 2.35 and 2.5 Å, and to H within 2.45, 2.2 and 2.25. A bond to O is broken or made if it passes that by 0.15 Å on both sides.", "film's_making": "The film is modelled by 8 cubic, periodic and stoichiometric cells of 180 atoms, with no surface and no hydrogen of their own. A learned potential cooled each from a melt, at 10 K/ps from 1,900 to 700 K, at no pressure. r²SCAN relaxed the cells to zero pressure, though a cube keeps a shear stress of about 1 GPa, and aged them: it put a vacancy (neutral, and +2) or a proton at each O, or a hydride beside each metal atom, relaxed, undid that and relaxed again, and kept any form that was over 0.04 eV lower with no O–O or metal–metal bond. A wider search can still find lower ones. A sputtered or ALD film isn't made so, and its structure may differ.", "known_errors": "In six cells of different compositions, r²SCAN's search for the ionised vacancy went on with more starts at every O, about 65% more hops and a longer anneal at 1,000 K, which lowered the lowest site in two, by 0.05 and 0.15 eV (2 and 10% of the long-range barrier). None of those cells was of lowered density. A minimum that is nearer to several relaxed films than to the first takes the greatest of their gains, which may be too much. At the search's own sites every method takes r²SCAN's gain, which the lowest has in about a third of the cells. Some of a site's depth in a hybrid may be a gain of the film's that r²SCAN lacks. The remaining tests were of defects at single sites in such films. Forms in five compositions were relaxed again in cells eight times as large, in r²SCAN at the lower cutoff and with no new search. Some bare vacancies then gave their electrons to the band, and fell by 0.4 to 1.5 eV (30% of r²SCAN's gap or more), so the small cell can hold forms that a film wouldn't. They were all three neutral ones whose filled level lay within 0.3 eV of the conduction edge, three of 13 from there to 0.7, and seven of nine at +1 within 0.6, but none of 13 deeper forms. With electrons kept at the defect, 39 levels moved by 0.05 eV (root mean square; 4% of that gap), and 81 formation energies by 0.06, but 20 others, in which more than five atoms move over 0.5 Å, by 0.18 (15%). At the same structures, 16 r²SCAN levels differed in VASP by 0.04 eV, and 40 formation energies by 0.07 (root mean squares; 3 and 5% of the gap). From each method's conduction edge, 29 levels lay on average 0.57 eV higher in r²SCAN than in the RPA with G₀W₀'s edge, and 0.40 higher in HSE06 (19 and 14% of G₀W₀'s gap). DD-PBE0's and HISS's differed from the RPA's by 2 and 5% of it (root mean squares), though their gaps are 17% wider.", "lab_check": "We found no measured thermodynamic level or formation energy of this defect in an amorphous film, so those and their trends with composition are unchecked. In crystalline ZnO, each method makes the vacancy deep, with no stable +1 charge, as is observed. Its filled level's depth there was 32% (1.0 eV) less than its absorption peak's energy in HSE06, which misses our bar of 0.8 eV, and 9 to 11% less in DD-PBE0 and HISS. With no bar set, 53 neutral vacancies' filled levels in amorphous InGaZnO₄ were compared with the mean optical depths of states in two sorts of transistor, which were put down to vacancies only by comparison with DFT. On average HSE06's were 17 and 31% too shallow, DD-PBE0's 36 and 13% too deep, and HISS's within 15%. HSE06's gap of amorphous InGaZnO₄ is 21% under measured ones, and DD-PBE0's and HISS's are 8 to 9% over.", "cell": {"name": "cell 5", "atoms": "In12 Ga60 O108", "side_Å": 12.96, "film's_density_g/cm³": 5.5, "defects_per_cm³": "5e+20"}, "table_in_r²SCAN": {"columns": "the O that was taken out and its metals; after a plain relaxation, the O whose place is vacant, the furthest move of an atom in Å and the energy; and the energy of the lowest minimum that was found with the first O's place vacant. Energies are in eV, over the table's lowest.", "rows": ["72 Ga3 72 0.9 0.81 0.81", "73 InGa2 73 1.1 1.66 1.28", "74 In2Ga2 74 1.5 2.46 2.46", "75 Ga3 75 0.7 2.83 2.83", "76 In2Ga 76 0.9 1.32 1.02", "77 InGa2 77 1.2 0.81 0.35", "78 Ga3 78 0.7 1.65 1.01", "79 In3Ga 79 1.1 1.01 0.82", "80 Ga3 80 0.9 2.23 1.89", "81 In2Ga 81 1.1 1.14 0.93", "82 Ga3 82 1.3 1.89 1.79", "83 Ga3 83 1.3 2.41 2.41", "84 Ga3 84 1.0 1.90 1.90", "85 Ga3 85 1.1 1.87 0.76", "86 Ga3 86 1.0 2.24 2.24", "87 Ga3 87 0.8 2.19 2.19", "88 Ga3 88 1.4 2.44 2.44", "89 Ga3 89 1.5 2.33 2.33", "90 Ga3 90 1.0 2.21 2.19", "91 InGa2 100 1.5 1.08 1.08", "92 InGa2 92 0.6 2.03 0.98", "93 InGa2 93 1.0 1.35 0.50", "94 InGa2 94 0.7 1.69 0.95", "95 Ga4 95 0.6 1.05 1.05", "96 InGa2 96 0.5 2.02 1.34", "97 Ga3 97 1.0 1.27 1.22", "98 InGa2 98 0.9 1.21 1.15", "99 InGa2 99 1.4 2.26 2.26", "100 Ga4 100 0.4 2.20 1.00", "101 Ga3 101 0.7 2.44 2.44", "102 Ga3 102 0.5 1.75 1.29", "103 Ga3 95 1.6 2.07 3.06", "104 Ga3 104 0.8 2.37 1.84", "105 InGa2 105 0.9 1.32 0.51", "106 In2Ga 106 1.1 1.14 0.56", "107 InGa2 107 1.0 1.29 1.29", "108 Ga3 108 0.9 0.75 0.21", "109 In2Ga 166 1.5 1.58 2.05", "110 InGa2 110 1.1 1.76 1.76", "111 Ga3 111 0.9 1.95 1.87", "112 InGa2 112 0.8 2.35 2.15", "113 Ga3 113 1.4 2.42 2.05", "114 Ga2 114 0.9 1.40 1.40", "115 Ga3 78 2.2 1.65 2.13", "116 In2Ga 116 1.0 1.18 1.18", "117 InGa2 117 0.6 1.12 1.04", "118 InGa2 118 0.8 2.68 2.68", "119 InGa2 119 0.6 3.15 3.07", "120 InGa2 120 0.7 1.94 1.92", "121 Ga3 121 0.9 2.08 1.53", "122 In2Ga 122 1.2 1.92 1.71", "123 Ga3 123 1.3 1.48 1.48", "124 Ga3 124 1.3 2.48 1.91", "125 InGa2 125 1.0 1.37 1.34", "126 Ga3 106 1.7 1.14 0.74", "127 Ga3 127 1.3 1.02 1.02", "128 InGa2 128 0.5 2.29 1.77", "129 InGa2 129 1.3 2.13 1.95", "130 Ga3 117 2.3 1.12 1.14", "131 In2Ga 131 0.6 0.95 0.85", "132 Ga3 132 1.3 1.76 1.74", "133 Ga3 133 0.8 2.26 1.80", "134 InGa2 134 1.0 1.66 1.66", "135 Ga4 135 0.9 2.36 1.99", "136 Ga3 136 1.1 2.60 2.48", "137 Ga4 137 0.9 1.06 1.06", "138 In2Ga 138 0.5 3.07 2.34", "139 Ga3 162 1.6 1.56 1.40", "140 Ga3 140 0.6 1.44 1.28", "141 In2Ga2 141 0.7 2.05 2.05", "142 Ga3 142 1.1 1.24 1.02", "143 InGa2 143 0.8 2.27 2.21", "144 Ga2 144 0.7 1.88 1.82", "145 InGa2 145 0.8 1.13 0.44", "146 InGa2 146 0.6 1.45 1.36", "147 Ga3 72 1.5 1.82 1.84", "148 Ga3 148 1.1 1.69 1.69", "149 InGa3 149 1.1 1.47 0.81", "150 Ga3 150 1.0 3.00 3.00", "151 InGa2 151 0.5 4.47 4.18", "152 In2Ga2 152 1.2 0.83 0.00", "153 InGa2 153 1.0 1.76 1.76", "154 InGa3 154 0.7 1.62 0.86", "155 InGa2 155 1.2 2.06 2.02", "156 InGa2 156 1.1 1.45 0.61", "157 Ga3 157 0.7 2.39 1.64", "158 InGa2 158 1.0 1.43 1.40", "159 InGa2 159 1.6 2.46 2.05", "160 InGa2 160 1.1 2.39 1.56", "161 InGa2 161 1.5 2.36 2.36", "162 Ga3 162 1.2 1.42 1.20", "163 Ga3 163 1.3 1.55 1.55", "164 Ga3 164 1.6 3.01 2.55", "165 Ga3 165 1.0 1.23 0.66", "166 Ga3 166 1.0 1.55 1.24", "167 Ga3 167 0.9 1.78 1.78", "168 Ga4 168 0.9 1.23 1.23", "169 Ga2 169 0.8 1.65 1.65", "170 InGa2 170 1.2 1.59 1.59", "171 InGa2 171 0.9 2.92 2.92", "172 InGa2 172 1.5 1.57 1.33", "173 InGa2 173 0.9 0.67 0.46", "174 Ga3 114 1.6 1.47 1.72", "175 In2Ga2 175 0.7 1.72 1.41", "176 InGa2 176 0.6 2.10 1.82", "177 InGa2 177 1.1 1.31 1.31", "178 Ga3 178 0.8 2.65 2.65", "179 Ga4 179 0.8 1.42 0.69"], "after_a_plain_relaxation": {"mean_eV": 1.81, "standard_deviation_eV": 0.62, "mean_by_metals_eV": {"In2Ga": "1.54 at 8 sites", "Ga4": "1.56 at 6 sites", "Ga2": "1.64 at 3 sites", "In2Ga2": "1.77 at 4 sites", "InGa2": "1.86 at 38 sites", "Ga3": "1.90 at 46 sites"}}}, "cell's_gap_eV": {"r²SCAN": 2.15, "HSE06": 3.26, "DD-PBE0": 4.45, "HISS": 4.27, "HSE06, relaxed": 3.32}, "lowest_at_charge_+2": [{"site": "O 152 (In2Ga2)", "its_metals_in_the_perfect_film_(and_how_many_O_each_has)": "Ga at 1.88 Å (5 O), Ga at 2.01 Å (5 O), In at 2.23 Å (5 O), In at 2.65 Å (6 O)", "film's_change": {"furthest_move": "In by 1.21 Å", "move_over_0.5_Å": "2 In, 4 Ga and 6 O", "bonds_broken": "2 In–O and 7 Ga–O", "bonds_made": "1 In–O and 4 Ga–O"}, "atoms_within_3.5_Å_xyz": "Ga -1.34 0.01 1.43; O -0.61 1.60 0.98; Ga 0.31 2.37 -0.43; O -2.04 -1.35 0.41; O -0.09 -0.98 2.44; O 1.57 1.58 -1.43; O 2.22 1.11 1.35; O 2.65 -0.97 -0.46; In -1.24 -2.34 -1.20; O -1.66 -0.74 -2.53; In 1.95 -0.65 2.41; O 0.47 -2.10 -2.37; Ga 3.25 0.80 -0.17; Ga 2.18 -1.55 -2.10", "formation_energy_eV": {"r²SCAN": 2.81, "HSE06": 3.02, "DD-PBE0": 4.03, "HISS": 3.92, "HSE06, relaxed": 3.1}, "notes": ["Here or in a minimum beside it the film itself has relaxed for good, for which 0.07 eV, from the search, was added to every method's energy."]}, {"site": "O 152 (In2Ga2)", "its_metals_in_the_perfect_film_(and_how_many_O_each_has)": "Ga at 1.88 Å (5 O), Ga at 2.01 Å (5 O), In at 2.23 Å (5 O), In at 2.65 Å (6 O)", "film's_change": {"furthest_move": "In by 1.28 Å", "move_over_0.5_Å": "1 In, 4 O and 4 Ga", "bonds_broken": "2 In–O and 4 Ga–O", "bonds_made": "2 In–O and 6 Ga–O"}, "atoms_within_3.5_Å_xyz": "Ga -1.90 0.59 0.68; O -0.79 2.03 0.84; O -1.92 -1.24 0.46; O 1.51 1.45 -1.39; O 2.03 0.98 1.36; In -1.15 -2.32 -1.14; Ga 0.63 2.75 -0.42; O 2.68 -1.05 -0.51; O 0.18 -1.61 2.51; O -2.84 1.08 -0.92; Ga 3.11 0.73 -0.18; O 0.49 -2.16 -2.42; O -1.71 -0.95 -2.64; In 2.05 -0.77 2.47; Ga 2.19 -1.58 -2.16", "formation_energy_eV": {"HSE06": 2.95, "DD-PBE0": 3.92, "HISS": 3.79, "HSE06, relaxed": 3.05}}, {"site": "O 152 (In2Ga2)", "its_metals_in_the_perfect_film_(and_how_many_O_each_has)": "Ga at 1.88 Å (5 O), Ga at 2.01 Å (5 O), In at 2.23 Å (5 O), In at 2.65 Å (6 O)", "film's_change": {"furthest_move": "O by 1.25 Å", "move_over_0.5_Å": "4 O, 2 In and 4 Ga", "bonds_broken": "2 In–O and 6 Ga–O", "bonds_made": "1 In–O and 6 Ga–O"}, "atoms_within_3.5_Å_xyz": "O -0.51 1.52 0.98; Ga -2.07 0.67 0.74; O -2.09 -1.17 0.45; Ga 0.38 2.38 -0.41; O 1.64 1.61 -1.42; In -1.28 -2.23 -1.13; O 2.27 1.06 1.36; O 2.72 -0.98 -0.44; O 0.15 -1.62 2.48; O -1.66 -0.67 -2.52; O 0.45 -2.04 -2.30; In 1.95 -0.69 2.43; Ga 2.18 -1.55 -2.06; Ga 3.34 0.78 -0.15; O -0.10 -3.44 0.16; O -3.12 1.44 -0.61", "formation_energy_eV": {"r²SCAN": 2.89, "HSE06": 3.13, "DD-PBE0": 4.16, "HISS": 4.13, "HSE06, relaxed": 3.21}, "notes": ["Here or in a minimum beside it the film itself has relaxed for good, for which 0.07 eV, from the search, was added to every method's energy."]}], "lowest_at_charge_0,_from_228_starts": [{"site": "O 105 (InGa2)", "trapped_electrons": {"of_the_highest_filled_level": "Ga with 3 O has 22% (and gains 0.63 e), In with 4 O has 19% (and gains 0.54 e)", "closest_of_those_metals": "Ga–In at 2.57 Å, against 3.41 in the perfect film"}, "film's_change": {"furthest_move": "Ga by 1.64 Å", "move_over_0.5_Å": "5 Ga and 7 O", "bonds_broken": "1 In–O and 7 Ga–O", "bonds_made": "1 In–O and 9 Ga–O"}, "formation_energy_eV": {"r²SCAN": 2.79}, "notes": ["Here or in a minimum beside it the film itself has relaxed for good, for which 0.57 eV, from the search, was added to every method's energy."]}, {"site": "O 85 (Ga3)", "trapped_electrons": {"of_the_highest_filled_level": "Ga with 4 O has 21% (and gains 0.60 e), Ga with 3 O has 20% (and gains 0.58 e)", "closest_of_those_metals": "Ga–Ga at 2.39 Å, against 3.01 in the perfect film"}, "film's_change": {"furthest_move": "Ga by 0.63 Å", "move_over_0.5_Å": "1 Ga", "bonds_broken": "1 In–O", "bonds_made": "1 Ga–O"}, "atoms_within_3.5_Å_xyz": "Ga -0.46 1.27 0.66; Ga 1.28 -0.35 0.96; O -1.92 0.21 1.44; Ga -2.03 -1.28 0.31; O -2.11 -0.40 -1.32; O 1.75 -1.97 0.14; O -1.52 2.16 -0.56; O -0.82 -2.67 0.43; O 1.18 2.22 -1.36; O 2.97 0.19 -0.49; O 1.07 -1.46 2.56; O 0.33 2.85 1.45; O 1.79 -0.95 -2.50; Ga 2.25 0.85 -2.21; O 2.35 0.91 2.10; Ga -0.56 2.69 -2.06; Ga 0.68 -3.31 -0.61", "formation_energy_eV": {"r²SCAN": 3.1, "HSE06": 2.99, "DD-PBE0": 3.09, "HISS": 3.43, "HSE06, relaxed": 2.98}}], "level_(+2/0)_from_the_conduction_edge_eV": {"r²SCAN": -0.01, "HSE06": -0.21, "DD-PBE0": -0.67, "HISS": -0.49, "HSE06, relaxed": -0.25}, "methods_agree_on_its_sign": true, "notes": ["The defect was undone at 75 minima of charge +2, and gains of up to 0.19 eV were added back at 68 of all 650."], "run_times": ["rough r²SCAN relaxations of a search, in our DFT code, 139 runs (179 atoms): 74 to 2,070 s each on 4 vCPUs (AMD EPYC, Intel Xeon).", "relaxations with a learned potential, and not DFT, 2 runs (179 atoms): 113 to 114 s each on one shared H100.", "anneals by molecular dynamics, and relaxations with a learned potential, and not DFT, 2 runs (179 atoms): 347 to 387 s each on one shared H100.", "r²SCAN single points at the search's sites, with the search for lower states, in our DFT code, 8 runs (179 atoms): 48 to 120 s each on one H100.", "r²SCAN relaxation and single point, in our DFT code, 8 runs (179 to 180 atoms): 178 to 521 s each on 8 vCPUs (AMD EPYC, Intel Xeon).", "single points in HSE06, DD-PBE0, HISS, with the search for lower states, in our DFT code, 20 runs (179 to 180 atoms): 38 to 57 s each on one H100.", "HSE06 relaxation and single point, in our DFT code, 8 runs (179 to 180 atoms): 22 to 33 s each on one H100.", "rough r²SCAN relaxations of a search, in our DFT code (180 atoms): 43 s on 8 vCPUs (AMD EPYC).", "single points in r²SCAN, HSE06, DD-PBE0, HISS, with the search for lower states, in our DFT code (180 atoms): 133 s on one H100.", "single points in HSE06, with the search for lower states, in our DFT code (180 atoms): 40 s on one H100.", "the whole cell's rough r²SCAN force constants, by finite differences, in our DFT code, 17 runs (179 atoms): 138 to 186 s each on one H100.", "r²SCAN saddle search and single point, in our DFT code, 12 runs (179 atoms): 194 to 727 s each on 8 vCPUs (AMD EPYC, Intel Xeon).", "HSE06 saddle search and single point, in our DFT code, 12 runs (179 atoms): 27 to 42 s each on one H100.", "the molecule O₂ in each method, in our DFT code (2 atoms): 52 s on one H200."]}